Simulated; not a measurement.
{"formula": "Zr3RuCu", "space_group": "Cmcm", "property": "Mössbauer parameters", "of": {"nucleus": "99Ru"}, "method": {"name": "r²SCAN", "program": "dft", "known_error": "In our tests its isomer shifts missed 11 measured ones by 0.06 mm/s on average, of a range of 1.9."}, "notes": ["The parameters are for atoms at rest. Velocities are for the γ ray of 89.4 keV. The coupling is eQVzz, for the excited level's tabulated quadrupole moment Q of +231 mb (Stone, IAEA, INDC(NDS)-0833, 2021).", "The isomer shift is against Ru metal, from the density at the nucleus by a straight line that is fitted to the measured shifts of 11 sites. Four of those are complex ions, which we calculated in salts of our own choice. We haven't compared this nucleus's calculated couplings with measured ones."], "values": {"sites": {"Ru": {"isomer_shift_mm_per_s": 0.23, "quadrupole_coupling_mm_per_s": 0.09, "Vzz_1e21_V_per_m2": 1.11, "asymmetry": 0.23, "Vzz_axis": "along a"}}}, "structure": {"cell": {"a": 4.623, "b": 17.239, "c": 4.644}, "sites": [["Zr", "4c", 0, 0.0612, 0.25], ["Zr", "4c", 0, 0.2495, 0.25], ["Zr", "4c", 0, 0.4388, 0.25], ["Ru", "4c", 0, 0.6588, 0.25], ["Cu", "4c", 0, 0.8443, 0.25]], "relaxed_in": "r²SCAN", "starting_structure": "a calculated one from the Alexandria database"}, "ground_state": {"method": "r²SCAN", "program": "dft", "energy_above_hull_meV_per_atom": 49, "magnetic_order": "none"}, "notes_on_the_results": {"notes": ["By Löwdin's projections, Ru's d orbitals hold 7.46 electrons, and dxy + dx²−y² − (dxz + dyz)/2 − dz² is −0.04, with z along the axis of Vzz. These counts move charge from anions to cations, so they compare only between sites with like neighbours, and to about 0.03 electron. A positive imbalance makes Vzz more positive, but uneven p orbitals, which aren't counted, often outweigh it."]}, "run_times": {"this_property": ["r²SCAN single point with electric field gradients, 2 runs (10 atoms): 16 s (1,080 k-points) and 25 s (2,160 k-points) on 16 vCPUs (AMD EPYC).", "r²SCAN single point (10 atoms, 540 k-points): 41 s on 4 vCPUs (AMD EPYC).", "Together these used 14 vCPU-minutes."]}}